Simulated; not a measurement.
{"formula": "CmB3O6", "space_group": "C2/c", "property": "relaxed structure and formation energy", "method": {"name": "r²SCAN", "program": "dft", "known_error": "On compounds of Pa to Cm in our tests, with or without rVV10, it missed over 50 measured formation enthalpies by 0.07 to 0.08 eV per atom and 147 volumes by 2.2% on average."}, "notes": ["DFT took every step of the relaxation. No distortion of lower symmetry was looked for, except any that an order of spins or orbitals brings, so the crystal may be unstable against one.", "The values with spin–orbit coupling rest on a further run, with no atom moved and the spins started along c. All the others leave it out. With Pa to Cm we haven't tested the coupling's effect on the formation energy against measurement, and it can differ much between functionals and between programs.", "The hull is built from a list of measured and predicted phases of these elements, in the same method. Most of those were relaxed by a learned potential and then loosely by DFT, which in a few left the potential's cell as it was.", "In our tests the cohesive energies of Th to Cm missed by up to 1 eV per atom.", "The density takes Cm's mass number as 247.", "A label such as B1 counts that element's sites, in the structure's order.", "Nearly all the compounds of Cm from which the hull is built are copies of like elements' compounds, so a missing competing phase is likelier than usual.", "Curium has no stable isotope, so this crystal is radioactive.", "The gap in r²SCAN is typically 20 to 30% too narrow, by our tests.", "With spin–orbit coupling a gap in r²SCAN is usually too narrow, so it needn't be nearer the real one than the gap without.", "r²SCAN can choose the wrong magnetic order, or give one to a crystal that really has none."], "structure": {"cell": {"a": 9.788, "b": 8.096, "c": 6.351, "beta": 126.61}, "sites": [["Cm", "4e", 0, 0.2011, 0.25], ["B", "4e", 0, 0.7791, 0.25], ["B", "8f", 0.2256, 0.4335, 0.085], ["O", "8f", 0.1019, 0.3131, 0.9929], ["O", "8f", 0.1054, 0.112, 0.7115], ["O", "8f", 0.2005, 0.411, 0.5027]], "relaxed_in": "r²SCAN", "before_relaxation": {"source": "a guess, made by putting other elements into another crystal's structure, with its cell estimated from like compounds, by learned potentials and a fit to DFT's volumes", "space_group": "C2/c", "cell": {"a": 9.743, "b": 8.115, "c": 6.325, "beta": 126.13}, "sites": [["Cm", "4e", 0, 0.2008, 0.25], ["B", "4e", 0, 0.7783, 0.25], ["B", "8f", 0.2259, 0.4331, 0.0849], ["O", "8f", 0.1017, 0.3132, 0.9924], ["O", "8f", 0.1056, 0.1126, 0.7115], ["O", "8f", 0.2017, 0.4117, 0.5029]]}}, "values": {"formation_energy_eV_per_atom": -2.9, "energy_above_hull_meV_per_atom": 16, "cohesive_energy_eV_per_atom": 6.84, "band_gap_eV": 4.51, "gap_is_direct": false, "least_direct_gap_eV": 4.54, "density_g_per_cm3": 6.17, "volume_Å3_per_atom": 10.1, "magnetic_order": "antiferromagnetic", "kind_of_order_is_decided_in_this_method": true, "net_moment_μB_per_formula_unit": 0.0, "formation_energy_with_spin_orbit_eV_per_atom": -2.889, "band_gap_with_spin_orbit_eV": 3.89, "dimensions_of_bonding": 3, "is_polar": false, "nearest_neighbours_Å": {"B–O": 1.33, "Cm–O": 2.36}, "neighbours": {"Cm": "10 O at 2.36 to 2.80 Å", "B1": "4 O (2 at 1.45 and 2 at 1.48 Å)", "B2": "3 O (1 at 1.33, 1 at 1.38 and 1 at 1.41 Å)", "O1": "2 B at 1.38 and 1.45 Å (133° apart) and 1 Cm at 2.54 Å", "O2": "2 B at 1.41 and 1.48 Å (124° apart) and 2 Cm at 2.56 and 2.80 Å", "O3": "1 B at 1.33 Å and 2 Cm at 2.36 and 2.53 Å"}, "shortest_distances_of_other_pairs_Å": {"Cm–B": 3.11}, "lowest_mixture_of_other_formulas": [{"formula": "Cm2B8O15", "space_group": "P2/c", "share_of_atoms": 0.625, "formation_energy_eV_per_atom": -2.827, "structure_is_by_analogy": true}, {"formula": "Cm2B4O9", "space_group": "P-1", "share_of_atoms": 0.375, "formation_energy_eV_per_atom": -3.004, "structure_is_by_analogy": true}], "energy_above_that_mixture_meV_per_atom": -6}, "notes_on_the_results": {"notes": ["Through its 10 O, Cm shares edges with 4 Cm and 5 B, and corners with 6 B. Through its 4 O, B1 shares edges with 3 Cm, and corners with 4 B (B–O–B 124 to 133°). Through its 3 O, B2 shares an edge with 1 Cm, and corners with 3 Cm and 2 B (B–O–B 124 to 133°).", "The formation energy is relative to antiferromagnetic distorted double hcp Cm, α-rhombohedral B and O₂ molecules.", "The crystal lies 16 meV per atom above another structure of this formula, one built by analogy with a form of NdB₃O₆, in space group Pnma. That structure has a formation energy of −2.915 eV per atom and 9.4 Å³ per atom, and is listed with 160 atoms in its primitive cell. On its own mesh of k-points, that structure's gap is 4.0 eV in r²SCAN (a full calculation may find another magnetic order, and a gap that differs by about 1 eV).", "The relaxed crystal is itself among the listed phases, one built by analogy with a form of NdB₃O₆.", "The band gap is indirect, from the zone-boundary point k = (0, 1, 0) to the zone-boundary point k = (1, 0, −0.5). The least direct gap lies at the zone-boundary point k = (0, 1, 0). Here k is in the reciprocal axes of the conventional cell."]}, "run_times": {"relaxation_and_ground_state": ["r²SCAN single point, 7 runs (20 atoms, spin-polarised): from 27 s (60 k-points, light settings) to 37 s (45 k-points, light settings) on 4 vCPUs, summing to 3.7 min.", "r²SCAN single point, 10 runs (spin-polarised): from 11 s (40 atoms, 24 k-points, light settings) to 38 s (20 atoms, 6×6×6 k-mesh) on 16 vCPUs, summing to 4.2 min.", "r²SCAN relaxation (20 atoms, 45 k-points, spin-polarised, 6 steps): 56 s on 16 vCPUs (Intel Xeon).", "r²SCAN single point with band energies, 2 runs (20 atoms, 6×6×6 k-mesh, spin-polarised): 64 s (bands at 27 k-points) and 88 s (bands at 105 k-points) on 16 vCPUs.", "r²SCAN single point with band energies (20 atoms, 3×3×3 k-mesh, bands at 12 k-points, spin-polarised): 51 s on 4 vCPUs (Intel Xeon).", "r²SCAN+SOC single point with band energies, 2 runs (20 atoms, 3×3×3 k-mesh): 87 s (bands at 12 k-points) and 7.2 min (with a search for the band edges over many further k-points) on 16 vCPUs (Intel Xeon).", "Together these used 4.6 vCPU-hours."]}}